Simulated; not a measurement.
{"formula": "CePd2Sn4", "space_group": "Cmcm", "property": "magnetic moments under pressure", "method": {"name": "r²SCAN, from cells of slightly less and more volume with the shape and atoms relaxed, at 0 K", "program": "dft", "known_error": "In our tests of r²SCAN on three strongly magnetic metals, the net moment's fall with pressure was within 12% of the measured one in two of them, but three times too small in YFe₂, and in 29 crystals whose d ln m/d ln V was 1 or more, another meta-GGA found no magnetic order in half, and typically differed by a factor of two in the rest."}, "notes": ["The values leave out spin–orbit coupling.", "The remaining notes are on the crystal's structure and ground state.", "r²SCAN leaves the 4f electron of trivalent Ce at the Fermi level, which can make an insulator a metal. A partly filled 4f shell has several states in r²SCAN, and a calculation can end in one that is up to 0.1 eV per atom above the lowest. r²SCAN puts grey tin, the reference for Sn, about 0.1 eV per atom too far below white tin, the metal (against the real difference in Mehl et al., arXiv:2010.07168). So a metal's formation energy can be about 0.1 eV too high for each Sn atom, as our fit to measured intermetallics also finds, with a wide scatter. That changes its energy above the hull only where elemental Sn is a competing phase.", "r²SCAN can give a metal moments that are too large, or that the real one lacks, and can choose the wrong order."], "caution": "Some of these results are doubtful; see the notes after them.", "structure": {"cell": {"a": 16.461, "b": 6.342, "c": 6.168}, "sites": [["Ce", "4c", 0, 0.2305, 0.25], ["Pd", "8e", 0.171, 0, 0], ["Sn", "8g", 0.0872, 0.722, 0.25], ["Sn", "8g", 0.2013, 0.349, 0.25]], "relaxed_in": "r²SCAN", "starting_structure": "a calculated one from the Materials Project"}, "values": {"log_moment_slope_with_log_volume": null, "hydrostatic_bulk_modulus_GPa": null}, "ground_state": {"method": "r²SCAN", "program": "dft", "energy_above_hull_meV_per_atom": 3, "magnetic_order": "ferromagnetic", "kind_of_order_is_decided_in_this_method": false}, "notes_on_the_results": {"notes": ["Under pressure the cell's shape doesn't follow smoothly, so the numbers that follow may be far off, and don't count as results. With 2% less and more volume (steps of 0.02 in ln V), and the shape and atoms relaxed, in the same magnetic order, the pressure changes by +1.72 and −1.55 GPa, which is a bulk modulus of 81.6 GPa. Each 1% of volume changes a by 0.29%, b by 0.28% and c by 0.43%. The integral of the spin density's size, which is 0.17 μB per atom, changes by −0.62% when squeezed and by +0.49% when stretched, so d ln m/d ln V is 0.28. The net moment changes by −0.007 and +0.005 μB per formula unit.", "Its elastic constants didn't settle whether the structure is mechanically stable, and these results are for it with its symmetry kept.", "The remaining notes are on the crystal's structure and ground state.", "The magnetic order is undecided, since the lowest states are too close to rank with confidence.", "A distortion to a lower symmetry strains the crystal by up to 0.2% and shifts atoms by up to 0.01 Å, which is averaged out in the structure that is given."]}, "run_times": {"this_property": ["r²SCAN relaxation in a fixed cell, 5 runs (28 atoms, 160 k-points, spin-polarised): from 27 min to 75 min (both of those: 3 steps) on 16 vCPUs, summing to 4.4 h.", "r²SCAN relaxation in a fixed cell, 6 runs (28 atoms, 160 k-points, spin-polarised): from 74 min (3 steps) to 5.0 h (4 steps) on 32 vCPUs, summing to 18 h.", "r²SCAN relaxation in a fixed cell, with its SCF unconverged, 6 runs (28 atoms, 160 k-points, spin-polarised): 19 to 47 min each on 16 vCPUs, summing to 3.4 h.", "Together these used 696 vCPU-hours."]}}